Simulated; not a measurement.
{"material": "amorphous SiO₂/largely crystalline HfO₂ with an oxide layer of Sm", "family": "dipole layers between amorphous silica and largely crystalline hafnia", "design": {"dopant": "Sm", "codopant": null, "share": 50}, "added_cations_1e14_per_cm2": {"Sm": 7.26}, "method": "Learned potentials made this structure. NEP89 quenched the two films, and PET-MAD relaxed them, and then, with every mass set to 25 u, melted the middle of the stack at 5000 K, held it at 3200 K for 4.5 ps, cooled it to 1400 K in 9 ps and then to 100 K, and relaxed it. r²SCAN in our DFT code at 500 eV (PAW, Γ point, dipole correction) then relaxed it for up to 12 steps, towards 0.12 eV/Å. Atoms tagged 0 stayed where the potentials put them, and those tagged 2 moved as one body. The undoped stacks' and crystalline oxides' values were calculated beforehand in our DFT code, with the same PAW files. A threshold shift is the vacuum step of a blank, which is the same stack with a layer of HfO₂, less this stack's. The learned potential is poor for open 4f shells, so it melted Y in place of Sm, and only the DFT relaxation tells the two apart. There Sm is trivalent, with its 4f electrons held in the core, so their levels are left out of the gap.", "check_against_measurements": "This method missed its check: for six elements, differences between mean shifts were 0.32 V off, where 0.25 was allowed and predicting no change gives 0.44. That supports a large change's direction, and not its size. The other quantities are unchecked. No measured shift was compared for Sm.", "limits": "There is no silicon channel, gate metal or fixed charge, and the layer was put at the interface by hand. The potentials have no explicit long-range electrostatics. PET-MAD's energies favour large dipoles more than r²SCAN's do, so it probably exaggerates differences between layers. The slab's free faces can set its gap. The melt's height is fixed by an assumed volume for each oxide, which the added thickness mostly repeats.", "note": "This is one small glass. Its step scatters from glass to glass by 0.6 to 1.2 V, depending on the layer, so only the mean of many is a prediction. A state's shares are as our DFT code divides it among the atoms, and another division would give other shares.", "caution": "Some of these results are doubtful; see the notes after them.", "zero_of_the_shifts": "The blank only adds HfO₂ to HfO₂, which should shift nothing, yet its vacuum step lies 0.26 ± 0.05 V from that of the stack with no layer, for an unknown cause. So the zero of these shifts is unsure by about that much, and those from the blank were mostly more negative than the measured ones.", "threshold_shift_of_all_cells_V": {"mean": -0.612, "standard_error": 0.08, "cells": 127, "mean_from_the_stack_with_no_layer": -0.344}, "r2SCAN": {"vacuum_step_hafnia_less_silica_eV": -1.352, "slab_gap_eV": 4.127, "highest_filled_state_shares": {"Si": 0.01, "O": 0.95, "Hf": 0.03, "Sm": 0.02}, "lowest_empty_state_shares": {"Si": 0.0, "O": 0.39, "Hf": 0.6, "Sm": 0.01}, "threshold_shift_V": -0.053, "largest_force_left_eV_per_angstrom": 0.654, "dopants": {"Sm": {"effective_coordination_number": 5.44, "oxygen_bond_angstrom": 2.339, "share_of_its_oxygens_on_Si": 0.51, "share_of_its_oxygens_on_Hf": 0.57}}, "Si_O_Si_bridges": 39, "oxygens_on_one_Si": 18, "O_O_bonds": 0}, "structure_from_the_learned_potentials": {"cell_angstrom": [10.5, 10.5, 29.0], "elements": "Si O Si O O Si Si O Si O O O O Si O Si O O O O Si O Si O O Si Si Si O O O O Si O O Si O O O Si O O O Si O Si O O O O O O O Si Si O O O O O O O Si Si Si O Si O O Si O O O Hf O O O Hf Hf O Hf O O O O O O O O O O Hf O O O Hf O O O Hf O O O O O Hf O O O Hf O Hf O Hf Hf O Hf O O O O O Hf Hf O Hf Hf O O O Hf O Hf Hf O O Hf O O O Hf O Hf Hf Sm Sm Sm Sm Sm O O O Sm O Sm O O O O O O O O Sm", "tags": "00001100011011111111101000011110101011010100110101001100111000000000110012211121221212212221111111212211222122122122121112221111221221122122211111111111111111111111", "positions_angstrom": [[4.75, 7.036, 8.458], [2.42, 5.132, 5.712], [0.911, 1.338, 5.977], [9.968, 1.146, 5.208], [8.311, 0.474, 11.811], [7.248, 5.588, 9.11], [4.015, 5.354, 6.09], [6.361, 6.863, 8.668], [9.177, 10.267, 5.641], [10.173, 7.634, 9.619], [5.475, 0.444, 14.679], [8.077, 5.046, 7.811], [7.328, 7.833, 16.001], [4.325, 0.482, 10.915], [6.463, 4.497, 10.022], [2.963, 8.25, 10.653], [4.097, 7.329, 9.909], [10.283, 6.251, 11.855], [4.594, 0.769, 9.325], [1.956, 8.791, 9.466], [1.569, 4.793, 9.173], [4.184, 5.686, 7.699], [4.033, 0.759, 15.306], [8.884, 2.545, 7.923], [4.571, 6.675, 5.302], [6.017, 2.934, 6.065], [1.333, 4.062, 6.306], [7.057, 1.196, 11.101], [3.91, 0.909, 16.917], [7.809, 4.803, 12.492], [5.852, 0.19, 11.579], [9.097, 10.41, 7.281], [1.861, 2.841, 15.116], [2.568, 8.235, 5.321], [4.651, 7.52, 16.414], [8.727, 3.839, 6.95], [0.237, 10.096, 11.832], [7.115, 1.207, 9.495], [7.56, 3.459, 5.86], [9.819, 6.193, 10.303], [10.188, 4.301, 6.313], [6.765, 2.607, 11.748], [1.618, 2.688, 5.471], [0.97, 7.788, 8.674], [1.733, 6.35, 8.688], [9.892, 0.856, 11.334], [4.386, 8.223, 7.398], [10.179, 2.311, 11.898], [6.209, 0.022, 7.317], [9.836, 0.796, 9.709], [0.701, 8.116, 7.139], [10.209, 9.089, 5.121], [2.39, 4.362, 10.453], [6.094, 6.812, 16.475], [6.171, 10.5, 5.687], [0.667, 1.459, 7.577], [8.24, 6.207, 10.21], [5.15, 4.625, 12.352], [3.364, 2.2, 14.74], [5.818, 1.536, 5.226], [7.659, 10.104, 5.111], [1.819, 3.884, 7.827], [4.148, 8.184, 5.775], [5.887, 1.155, 8.427], [1.2, 8.951, 5.835], [4.926, 4.071, 5.673], [9.696, 1.158, 8.167], [5.078, 9.391, 5.186], [10.452, 4.857, 9.625], [6.525, 4.216, 11.663], [1.77, 10.483, 5.847], [5.759, 2.565, 7.636], [3.901, 5.596, 18.672], [4.366, 2.533, 23.464], [0.366, 9.537, 21.876], [6.436, 4.338, 20.033], [9.527, 7.934, 19.495], [5.815, 9.459, 19.77], [7.032, 7.783, 22.362], [4.455, 8.066, 19.383], [4.369, 6.032, 23.463], [3.223, 0.784, 23.886], [9.639, 9.997, 17.787], [5.665, 7.782, 23.834], [9.674, 5.498, 14.664], [0.368, 6.035, 21.876], [5.617, 9.536, 21.878], [6.385, 5.493, 15.607], [0.414, 4.283, 23.831], [8.142, 2.533, 22.073], [8.145, 6.034, 22.071], [2.458, 4.205, 18.293], [6.808, 7.743, 20.329], [1.836, 9.668, 18.05], [3.86, 2.888, 18.925], [5.47, 6.26, 19.749], [6.743, 2.317, 18.158], [1.643, 0.666, 20.265], [8.473, 4.284, 23.884], [0.046, 6.155, 19.72], [5.614, 2.535, 21.877], [3.225, 7.784, 23.885], [2.152, 6.953, 15.81], [1.474, 7.793, 20.181], [0.363, 2.532, 21.873], [9.618, 2.532, 23.461], [3.222, 4.284, 23.889], [9.602, 0.783, 20.026], [5.664, 4.282, 23.833], [9.621, 9.532, 23.464], [9.264, 2.55, 18.13], [9.618, 6.032, 23.461], [0.416, 0.784, 23.833], [0.345, 6.157, 16.145], [1.781, 4.284, 22.36], [2.895, 9.534, 22.074], [2.882, 0.961, 18.595], [5.617, 6.033, 21.876], [7.126, 9.569, 18.238], [9.414, 4.434, 19.887], [1.43, 2.386, 18.346], [8.475, 0.785, 23.888], [4.368, 9.534, 23.463], [7.031, 0.784, 22.363], [1.288, 5.964, 18.11], [0.383, 9.565, 19.663], [8.61, 8.104, 17.617], [1.011, 8.622, 14.161], [2.892, 2.534, 22.075], [2.896, 6.032, 22.074], [5.579, 2.381, 19.739], [5.665, 0.785, 23.835], [1.781, 0.783, 22.359], [0.067, 8.286, 12.569], [5.615, 7.883, 13.6], [8.143, 9.534, 22.08], [1.783, 7.784, 22.36], [4.485, 0.531, 19.714], [8.474, 7.781, 23.888], [0.416, 7.785, 23.832], [7.031, 4.284, 22.36], [1.491, 4.31, 20.146], [8.233, 0.846, 18.559], [0.023, 2.651, 19.764], [0.873, 9.968, 15.888], [6.726, 9.63, 13.52], [2.947, 7.549, 17.872], [3.368, 7.96, 14.234], [10.039, 4.227, 12.855], [0.884, 1.601, 15.438], [6.597, 6.414, 18.04], [3.617, 1.683, 11.619], [7.518, 6.447, 13.97], [10.151, 8.018, 16.336], [3.258, 3.619, 12.25], [2.239, 7.628, 11.96], [3.041, 9.965, 15.03], [6.94, 0.796, 20.253], [3.667, 9.573, 11.235], [1.536, 3.72, 13.751], [1.883, 4.02, 16.301], [8.64, 8.312, 13.234], [9.303, 6.023, 17.694], [7.922, 4.323, 18.204]]}, "structure_after_r2SCAN": {"cell_angstrom": [10.5, 10.5, 29.0], "elements": "Si O Si O O Si Si O Si O O O O Si O Si O O O O Si O Si O O Si Si Si O O O O Si O O Si O O O Si O O O Si O Si O O O O O O O Si Si O O O O O O O Si Si Si O Si O O Si O O O Hf O O O Hf Hf O Hf O O O O O O O O O O Hf O O O Hf O O O Hf O O O O O Hf O O O Hf O Hf O Hf Hf O Hf O O O O O Hf Hf O Hf Hf O O O Hf O Hf Hf O O Hf O O O Hf O Hf Hf Sm Sm Sm Sm Sm O O O Sm O Sm O O O O O O O O Sm", "tags": "00001100011011111111101000011110101011010100110101001100111000000000110012211121221212212221111111212211222122122122121112221111221221122122211111111111111111111111", "positions_angstrom": [[4.75, 7.036, 8.458], [2.42, 5.132, 5.712], [0.911, 1.338, 5.977], [9.968, 1.146, 5.208], [8.327, 0.672, 11.859], [7.28, 5.607, 9.093], [4.015, 5.354, 6.09], [6.361, 6.863, 8.668], [9.177, 10.267, 5.641], [10.18, 7.612, 9.616], [5.768, 0.669, 14.711], [8.077, 5.046, 7.811], [7.386, 8.401, 15.76], [4.34, 0.432, 10.909], [6.588, 4.418, 9.956], [2.961, 8.242, 10.602], [4.11, 7.315, 9.907], [10.345, 6.233, 11.825], [4.6, 0.705, 9.309], [1.973, 8.81, 9.425], [1.585, 4.799, 9.163], [4.184, 5.686, 7.699], [4.283, 1.037, 15.14], [8.884, 2.545, 7.923], [4.571, 6.675, 5.302], [6.017, 2.934, 6.065], [1.333, 4.062, 6.306], [6.997, 1.201, 11.115], [3.968, 1.279, 16.715], [8.209, 4.462, 12.317], [5.863, 0.126, 11.56], [9.097, 10.41, 7.281], [2.396, 3.283, 14.927], [2.568, 8.235, 5.321], [4.766, 7.879, 16.171], [8.727, 3.839, 6.95], [0.19, 10.037, 11.671], [7.102, 1.238, 9.511], [7.56, 3.459, 5.86], [9.829, 6.164, 10.306], [10.188, 4.301, 6.313], [6.43, 2.59, 11.715], [1.618, 2.688, 5.471], [0.97, 7.788, 8.674], [1.745, 6.359, 8.686], [9.924, 0.88, 11.316], [4.386, 8.223, 7.398], [10.438, 2.215, 11.975], [6.209, 0.022, 7.317], [9.797, 0.859, 9.71], [0.701, 8.116, 7.139], [10.209, 9.089, 5.121], [2.456, 4.391, 10.42], [6.254, 7.317, 16.286], [6.171, 10.5, 5.687], [0.667, 1.459, 7.577], [8.238, 6.231, 10.231], [5.696, 5.01, 12.385], [3.777, 2.477, 14.446], [5.818, 1.536, 5.226], [7.659, 10.104, 5.111], [1.819, 3.884, 7.827], [4.148, 8.184, 5.775], [5.887, 1.155, 8.427], [1.2, 8.951, 5.835], [4.926, 4.071, 5.673], [9.696, 1.158, 8.167], [5.078, 9.391, 5.186], [10.465, 4.844, 9.605], [6.813, 4.176, 11.574], [1.77, 10.483, 5.847], [5.759, 2.565, 7.636], [4.032, 6.15, 18.574], [4.52, 3.112, 23.252], [0.52, 10.115, 21.664], [6.555, 4.904, 19.77], [9.655, 8.523, 19.301], [5.932, 10.04, 19.574], [7.186, 8.361, 22.15], [4.602, 8.635, 19.228], [4.523, 6.61, 23.251], [3.377, 1.362, 23.674], [9.724, 10.574, 17.603], [5.819, 8.36, 23.622], [9.854, 5.687, 14.648], [0.522, 6.614, 21.664], [5.771, 10.114, 21.666], [6.724, 5.851, 15.714], [0.568, 4.861, 23.619], [8.296, 3.111, 21.861], [8.299, 6.612, 21.859], [2.641, 4.75, 18.094], [6.971, 8.343, 20.128], [1.889, 10.254, 17.851], [3.981, 3.409, 18.752], [5.622, 6.844, 19.571], [6.807, 2.819, 17.911], [1.79, 1.219, 20.063], [8.627, 4.862, 23.672], [0.152, 6.697, 19.511], [5.768, 3.113, 21.665], [3.379, 8.362, 23.673], [2.213, 7.364, 15.692], [1.611, 8.346, 19.932], [0.517, 3.11, 21.661], [9.772, 3.11, 23.249], [3.376, 4.862, 23.677], [9.73, 1.378, 19.826], [5.818, 4.861, 23.621], [9.775, 10.111, 23.252], [9.374, 3.106, 17.888], [9.772, 6.61, 23.249], [0.57, 1.363, 23.621], [0.308, 6.83, 15.964], [1.935, 4.862, 22.148], [3.049, 10.113, 21.862], [2.987, 1.538, 18.408], [5.771, 6.611, 21.664], [7.206, 10.165, 18.012], [9.517, 5.012, 19.642], [1.522, 2.972, 18.142], [8.629, 1.364, 23.676], [4.522, 10.112, 23.251], [7.185, 1.362, 22.151], [1.329, 6.392, 17.855], [0.487, 10.15, 19.455], [8.652, 8.711, 17.468], [1.079, 8.859, 13.995], [3.046, 3.113, 21.863], [3.05, 6.611, 21.862], [5.713, 2.944, 19.531], [5.819, 1.363, 23.623], [1.935, 1.361, 22.147], [0.129, 8.281, 12.467], [5.757, 7.908, 13.456], [8.297, 10.112, 21.868], [1.937, 8.362, 22.148], [4.608, 1.097, 19.508], [8.628, 8.359, 23.676], [0.57, 8.363, 23.62], [7.185, 4.862, 22.148], [1.608, 4.881, 19.97], [8.355, 1.431, 18.353], [0.127, 3.265, 19.556], [1.048, 10.506, 15.605], [6.991, 9.638, 13.66], [3.016, 8.103, 17.734], [3.48, 8.193, 14.028], [10.451, 4.199, 12.926], [1.184, 2.231, 15.123], [6.736, 7.124, 17.881], [3.608, 1.638, 11.577], [7.492, 6.334, 13.608], [10.106, 8.663, 16.077], [3.754, 3.722, 12.078], [2.217, 7.576, 11.861], [3.226, 10.324, 14.76], [7.081, 1.376, 20.048], [3.661, 9.528, 11.268], [2.141, 4.22, 13.593], [2.672, 4.309, 16.147], [8.747, 8.214, 13.071], [9.386, 6.683, 17.516], [7.943, 4.887, 17.772]]}, "notes_on_the_results": {"known_limit": "Where our DFT code holds a lanthanide's 4f shell in the core, it uses pslibrary's PAW files with an added f projector. That projector was set by agreement with VASP, so a repeat in VASP isn't wholly independent. "}, "run_times": ["melt and quench of 2 cells with the learned potential PET-MAD, 64 runs (164 atoms): 2,172 to 5,386 s each on 4 vCPUs (AMD EPYC, Intel Xeon).", "r²SCAN relaxation in our DFT code, 128 runs (164 atoms): 154 to 1,190 s each on 16 vCPUs (AMD EPYC, Intel Xeon).", "HSE06 single point in our DFT code, 4 runs (164 atoms): 457 to 624 s each on 16 vCPUs (AMD EPYC)."]}